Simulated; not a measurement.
{"formula": "C12H16CoN2O8", "space_group": "Imm2", "property": "electronic permittivity and Born charges", "method": {"name": "HSE06 perturbation theory, with the ions held, on the structure from r²SCAN+rVV10, in its magnetic order and averaged over that order's domains", "program": "dft", "known_error": "In our tests of HSE06 on 15 magnetic insulators, beside four in which it gave no value or didn't finish, the electronic permittivity was typically 6% from the measured one, and no crystal's mean error was much over 10%, except in two compounds of Eu, whose values were 20 and 51% too high, but no tested crystal was molecular or hydrogen-bonded or was made of layers or chains."}, "notes": ["The indices and the reflectance, at normal incidence, hold well below the gap and above the vibrations, and the polarisability is by Clausius and Mossotti's relation. A single permittivity is a mean over directions, and the single index and the reflectance follow from the mean electronic permittivity. The principal indices are listed lowest first, and the birefringence is their spread.", "Tensors have x along a and y in the plane of a and b, and a Born tensor is that of the atom at its site's listed position, with a row for each direction of the field. An element's sites are numbered in the structure's order.", "The structure's stability wasn't tested in HSE06.", "The remaining notes are on the crystal's structure and ground state.", "Without a U, the gap in r²SCAN+rVV10 of a compound with moments on an open d shell can be several times too narrow.", "r²SCAN+rVV10 can choose the wrong magnetic order, or give one to a crystal that really has none."], "caution": "The crystal's structure or ground state is in some doubt; see the notes after the results.", "values": {"electronic_permittivity": 2.73, "refractive_index": 1.65, "principal_refractive_indices": [1.575, 1.629, 1.746], "birefringence": 0.171, "reflectance_below_the_gap": 0.06, "electronic_polarisability_Å3_per_formula_unit": 29.5, "electronic_permittivity_tensor": [[2.65, 0, 0], [0, 2.48, 0], [0, 0, 3.05]], "born_charges_e": [{"site": "N1", "mean": -0.29, "tensor": [[-0.07, 0, 0], [0, -0.28, 0], [0, 0, -0.51]]}, {"site": "N2", "mean": -0.28, "tensor": [[0.05, 0, 0], [0, -0.38, 0], [0, 0, -0.51]]}, {"site": "H1", "mean": 0.15, "tensor": [[0.22, 0, 0.03], [0, 0.12, 0], [-0.07, 0, 0.11]]}, {"site": "H2", "mean": 0.17, "tensor": [[0.18, 0, 0], [0, 0.18, 0], [0.04, 0, 0.16]]}, {"site": "H3", "mean": 0.11, "tensor": [[0.15, 0, 0], [0, 0.04, -0.05], [0, -0.01, 0.13]]}, {"site": "H4", "mean": 0.16, "tensor": [[0.18, 0, 0], [0, 0.11, 0], [0, -0.03, 0.18]]}, {"site": "H5", "mean": 0.7, "tensor": [[0.34, -0.22, -0.22], [-0.25, 0.8, 0.47], [-0.14, 0.39, 0.97]]}, {"site": "H6", "mean": 0.72, "tensor": [[1.26, 0.08, -0.58], [-0.07, 0.29, -0.12], [-0.34, -0.09, 0.61]]}, {"site": "Co", "mean": 2.03, "tensor": [[2.0, 0, 0], [0, 2.29, 0], [0, 0, 1.79]]}, {"site": "C1", "mean": 0.09, "tensor": [[-0.02, 0, -0.71], [0, 0.16, 0], [-0.02, 0, 0.15]]}, {"site": "C2", "mean": 0.03, "tensor": [[-0.01, 0, 0.7], [0, 0.05, 0], [-0.05, 0, 0.05]]}, {"site": "C3", "mean": 1.78, "tensor": [[2.99, 0, 0], [0, 0.84, 0.82], [0, 0.81, 1.51]]}, {"site": "C4", "mean": -0.1, "tensor": [[-0.17, 0, 0], [0, 0.02, -0.08], [0, -0.02, -0.13]]}, {"site": "C5", "mean": -0.09, "tensor": [[-0.11, 0, 0], [0, -0.01, -0.06], [0, -0.07, -0.15]]}, {"site": "C6", "mean": -0.11, "tensor": [[-0.22, 0, 0], [0, -0.06, -0.05], [0, 0.02, -0.05]]}, {"site": "O1", "mean": -1.59, "tensor": [[-2.29, 0.32, 0.4], [0.29, -1.0, -0.52], [0.25, -0.47, -1.48]]}, {"site": "O2", "mean": -1.29, "tensor": [[-1.4, -0.11, 0.41], [-0.02, -1.22, -0.12], [0.21, -0.14, -1.26]]}]}, "structure": {"cell": {"a": 9.365, "b": 10.174, "c": 7.109}, "sites": [["N", "2a", 0, 0, -0.012], ["N", "2a", 0, 0, 0.381], ["H", "4c", 0.2205, 0, 0.0072], ["H", "4c", 0.2215, 0, 0.3593], ["H", "4d", 0, 0.2572, 0.3971], ["H", "4d", 0, 0.3777, 0.695], ["H", "8e", 0.1454, 0.2106, 0.7952], ["H", "8e", 0.2378, 0.1594, 0.6172], ["Co", "2a", 0, 0, 0.6846], ["C", "4c", 0.1217, 0, 0.0866], ["C", "4c", 0.1219, 0, 0.2818], ["C", "4d", 0, 0.3509, 0.0479], ["C", "4d", 0, 0.3637, 0.3955], ["C", "4d", 0, 0.4313, 0.2251], ["C", "4d", 0, 0.4318, 0.5644], ["O", "8e", 0.1192, 0.3181, 0.9801], ["O", "8e", 0.1518, 0.1443, 0.6949]], "relaxed_in": "r²SCAN+rVV10", "starting_structure": "a measured one from the Crystallography Open Database"}, "ground_state": {"method": "r²SCAN+rVV10", "program": "dft", "energy_above_hull_meV_per_atom": 151, "magnetic_order": "antiferromagnetic"}, "notes_on_the_results": {"notes": ["The remaining notes are on the crystal's structure and ground state.", "In its magnetic order, a distortion strains the crystal by up to 0.4% and shifts atoms by up to 0.01 Å, which is averaged out in the structure that is given."]}, "run_times": {"this_property": ["HSE06 single point (78 atoms, 9 k-points, spin-polarised): 1.8 min on 16 vCPUs (AMD EPYC).", "HSE06 DFPT permittivity and Born charges with their ground state (78 atoms, 9 k-points, further k-points of its own for the field's response, spin-polarised): 6.3 min on 32 vCPUs (AMD EPYC).", "Together these used 3.8 vCPU-hours."]}}